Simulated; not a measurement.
{"formula": "ScAgZn6", "space_group": "P-6m2", "property": "relaxed structure and formation energy", "method": {"name": "r²SCAN", "program": "dft", "known_error": "On alloys and other crystals with few anions or none in our tests, it missed measured formation enthalpies by 0.05 eV per atom and volumes by 1.5% on average. Its competing phases and elements may have used any of our builds. Put on one zero, their energies agreed within 0.13 meV per atom in nine of ten, but about one magnetic run in fifty ended in another state."}, "notes": ["A learned potential took the relaxation's first steps, and DFT finished it. No distortion of lower symmetry was looked for, except any that an order of spins or orbitals brings, so the crystal may be unstable against one.", "The hull is built from a list of measured and predicted phases of these elements, in the same method. Most of those were relaxed by a learned potential and then loosely by DFT, which in a few left the potential's cell as it was.", "In our tests the cohesive energies of 22 transition metals missed by 0.4 eV per atom on average, and a compound carries its elements' errors in proportion.", "The states at the Fermi level are averaged over about 0.1 eV.", "A label such as Zn1 counts that element's sites, in the structure's order.", "The formation energy is relative to hcp Sc (ferromagnetic in r²SCAN, unlike the real metal; the moments lower that metal by about 40 meV per Sc atom), fcc Ag and hcp Zn.", "Our list of phases has no other structure of this formula, so none was compared."], "caution": "Some of these results are doubtful; see the notes after them.", "values": {"formation_energy_eV_per_atom": -0.126, "energy_above_hull_meV_per_atom": 98, "cohesive_energy_eV_per_atom": 2.09, "band_gap_eV": 0.0, "states_at_fermi_level_per_eV_per_atom": 0.23, "unenhanced_sommerfeld_coefficient_mJ_per_K2_per_mol_of_atoms": 0.54, "density_g_per_cm3": 7.23, "volume_Å3_per_atom": 15.64, "magnetic_order": "none", "dimensions_of_bonding": 3, "is_polar": false, "nearest_neighbours_Å": {"Zn–Zn": 2.68, "Sc–Zn": 2.77, "Ag–Zn": 2.8}, "neighbours": {"Sc": "12 Zn (6 at 2.77 and 6 at 2.89 Å) [anticuboctahedron]", "Ag": "12 Zn (6 at 2.80 and 6 at 2.89 Å) [anticuboctahedron]", "Zn1": "8 Zn (4 at 2.68, 2 at 2.71 and 2 at 3.07 Å), 2 Ag at 2.80 Å and 2 Sc at 2.89 Å [anticuboctahedron]", "Zn2": "8 Zn (4 at 2.68, 2 at 2.78 and 2 at 3.00 Å), 2 Sc at 2.77 Å and 2 Ag at 2.89 Å [anticuboctahedron]"}, "shortest_distances_of_other_pairs_Å": {"Sc–Ag": 3.98}, "lowest_mixture_of_other_formulas": [{"formula": "Sc3Zn17", "space_group": "Im-3", "share_of_atoms": 0.833, "formation_energy_eV_per_atom": -0.263, "structure_is_from": "the Materials Project"}, {"formula": "Ag2Zn", "space_group": "P-62m", "share_of_atoms": 0.125, "formation_energy_eV_per_atom": -0.038, "structure_is_from": "Alexandria"}, {"formula": "Ag", "share_of_atoms": 0.042}], "energy_above_that_mixture_meV_per_atom": 98}, "structure": {"cell": {"a": 5.78, "c": 4.324}, "sites": [["Sc", "1a", 0, 0, 0], ["Ag", "1d", "1/3", "2/3", 0.5], ["Zn", "3j", 0.5104, 0.4896, 0], ["Zn", "3k", 0.827, 0.173, 0.5]], "relaxed_in": "r²SCAN", "before_relaxation": {"source": "a calculated one from the Open Quantum Materials Database", "space_group": "P-6m2", "cell": {"a": 5.865, "c": 4.344}, "sites": [["Sc", "1a", 0, 0, 0], ["Ag", "1d", "1/3", "2/3", 0.5], ["Zn", "3j", 0.5092, 0.4908, 0], ["Zn", "3k", 0.8272, 0.1728, 0.5]]}}, "notes_on_the_results": {"notes": ["In a separate calculation of its elastic constants at 0 K, a strain lowered the structure's energy, so it came out mechanically unstable. These values are for it undistorted.", "No lower state came from starting with parallel or opposed spins."]}, "run_times": {"relaxation_and_ground_state": ["The learned potential PET-MAD, first guess at the structure, which DFT may not use (8 atoms): 8 s on 4 vCPUs (AMD EPYC).", "r²SCAN single point, 7 runs: from 7 s (8 atoms, 288 k-points, light settings) to 58 s (16 atoms, 144 k-points, spin-polarised, light settings) on 4 vCPUs (Intel Xeon), summing to 2.8 min.", "r²SCAN single point, 2 runs (16 atoms, 144 k-points, spin-polarised, light settings): 18 to 24 s each on 16 vCPUs (Intel Xeon).", "r²SCAN relaxation (8 atoms, 441 k-points, 5 steps): 16 s on 4 vCPUs (Intel Xeon).", "r²SCAN single point with band energies (8 atoms, 441 k-points, bands at 166 k-points): 45 s on 4 vCPUs (Intel Xeon).", "Together these used 27 vCPU-minutes."]}}